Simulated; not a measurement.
{"formula": "V4InSnC2", "space_group": "P-6m2", "property": "magnetic ground state among collinear orders", "method": {"name": "r²SCAN", "program": "dft", "known_error": "On metals of V to Ni other than oxides and halides in our tests, it told rightly whether a magnet has a net moment or is an antiferromagnet in 82 of 96, made strong magnets' net moments 14% too large on average, and gave moments to 13 of 22 that have no magnetic order. Its competing phases and elements may have used any of our builds. Put on one zero, their energies agreed within 0.13 meV per atom in nine of ten, but about one magnetic run in fifty ended in another state."}, "notes": ["The moments are spins alone, and a site's is that within a sphere whose radius is about 0.4 of its atom's shortest bond.", "A label such as V1 counts that element's sites, in the structure's order.", "The values with spin–orbit coupling rest on a further run, with no atom moved and the spins started along c. All the others leave it out.", "r²SCAN puts grey tin, the reference for Sn, about 0.1 eV per atom too far below white tin, the metal (against the real difference in Mehl et al., arXiv:2010.07168). So a metal's formation energy can be about 0.1 eV too high for each Sn atom, as our fit to measured intermetallics also finds, with a wide scatter. That changes its energy above the hull only where elemental Sn is a competing phase.", "Plain r²SCAN's moments in the antiferromagnetic metals that we tested were about right where the measured ones are large, but 1 to 2 μB too high where those are about 2 μB or less. Plain r²SCAN also gives moments, small or large, to many metals that have no magnetic order."], "caution": "Some of these results are doubtful; see the notes after them.", "values": {"magnetic_order": "antiferromagnetic", "kind_of_order_is_decided_in_this_method": false, "net_moment_μB_per_formula_unit": 0.0, "site_moments_μB": {"V1": [0.45, -0.45], "V2": [0.23, -0.23]}, "with_spin_orbit": {"sizes_of_spin_moments_μB": {"V": {"from": 0.21, "to": 0.39}}}, "without_it_on_the_same_k_points": {"sizes_of_spin_moments_μB": {"V": {"from": 0.22, "to": 0.39}}}, "list_of_orders": [{"order": "spins opposed in all of the V1–V2 pairs at 2.70 Å and all of the V2–V2 pairs at 4.63 Å", "energy_meV_per_magnetic_atom": -0.6}, {"order": "another order (0.2 μB on only half of the V)", "energy_meV_per_magnetic_atom": -0.2}, {"order": "spins opposed in half of the V1–V2 pairs at 2.70 Å and all of the V2–V2 pairs at 4.63 Å", "energy_meV_per_magnetic_atom": -0.2}, {"order": "parallel spins (0.3 μB on only half of the V)", "energy_meV_per_magnetic_atom": 0}, {"order": "the ground state's order (spins opposed in 1/3 of the V1–V2 pairs at 2.70 Å and all of the V2–V2 pairs at 4.63 Å)", "energy_meV_per_magnetic_atom": 0.3}]}, "structure": {"cell": {"a": 3.047, "c": 13.273}, "sites": [["V", "2g", 0, 0, 0.3307], ["V", "2h", "1/3", "2/3", 0.1748], ["In", "1a", 0, 0, 0], ["Sn", "1d", "1/3", "2/3", 0.5], ["C", "2i", "2/3", "1/3", 0.2517]], "relaxed_in": "r²SCAN", "starting_structure": "a calculated one from the Open Quantum Materials Database"}, "ground_state": {"method": "r²SCAN", "program": "dft", "energy_above_hull_meV_per_atom": 31}, "notes_on_the_results": {"notes": ["By their coarse meshes of k-points, the list's energies can be several meV off.", "The magnetic order is undecided, since the lowest states are too close to rank with confidence. One of them has a net moment of 0.4 μB per formula unit, and the values are for another. Spins are opposed in 1/3 of the V1–V2 pairs at 2.72 Å and in 2/3 of the V1–V1 pairs at 3.05 Å. DFT often gives a metal weak moments that the real one lacks, so this one's may not be real.", "This is the lowest state found from 19 collinear starts. The list's distances and energies, per V, are from rougher runs with fewer k-points, on the structure relaxed from parallel spins. With the two compared states relaxed and with the full k-points, this state lies 1.0 meV per V below parallel spins. The order that is lowest in the list has no final run to set against this one, so the pattern of the opposed spins is in doubt. The list leaves out further states, from +0.5 up."]}}